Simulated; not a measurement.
{"formula": "GdRh2Si2", "space_group": "I4/mmm", "property": "relaxed structure and ground state", "method": {"name": "rVV10", "program": "VASP 6.6.1", "in_general": "The crystal is relaxed with density functional theory in VASP, a plane-wave PAW code, using rVV10, a nonlocal van der Waals functional, with spin. DFT starts from a learned potential's guess (PET-MAD or PET-OMat) where that lies near the starting structure, and from the starting structure too where the guess goes far. A few collinear magnetic orders are tried wherever a moment survives, and the relaxation keeps the starting symmetry unless such an order lowers it. All this is at 0 K, for perfectly ordered crystals, without zero-point energy, spin–orbit coupling or a Hubbard U. VASP gives the energies, forces and stresses, and our own optimiser moves the atoms and the cell, with the stress corrected for the finite cutoff."}, "structure": {"cell": {"a": 4.1, "c": 10.083}, "sites": [["Gd", "2a", 0, 0, 0], ["Rh", "4d", 0, 0.5, 0.25], ["Si", "4e", 0, 0, 0.3782]], "relaxed_in": "rVV10", "starting_structure": "a calculated one from the Materials Project", "before_relaxation": {"space_group": "I4/mmm", "cell": {"a": 4.054, "c": 10.013}, "sites": [["Gd", "2a", 0, 0, 0], ["Rh", "4d", 0, 0.5, 0.25], ["Si", "4e", 0, 0, 0.3769]]}}, "values": {"volume_Å3_per_atom": 16.95, "density_g_per_cm3": 8.21, "formation_energy_eV_per_atom": -1.014, "band_gap_eV": 0.0, "magnetic_order": "antiferromagnetic", "net_spin_moment_μB_per_formula_unit": 0.0, "largest_atomic_spin_moment_μB": 7.01}, "notes_on_the_results": {"notes": ["Relaxed GdRh₂Si₂: space group I4/mmm, 5 atoms in the primitive cell, 16.95 Å³ per atom, 8.21 g/cm³", "Neighbours: Gd has 8 Si at 3.15 Å and 8 Rh at 3.25 Å. Rh has 4 Si at 2.42 Å, 4 Rh at 2.90 Å and 4 Gd at 3.25 Å. Si has 4 Rh at 2.42 Å, 1 Si at 2.46 Å and 4 Gd at 3.15 Å.", "Formation energy: −1.014 eV per atom, from hcp Gd (space group P6_3/mmc, antiferromagnetic in rVV10, unlike the real metal), fcc Rh (space group Fm-3m) and Si (space group Fd-3m).", "Magnetism: antiferromagnetic, with no net moment. Spins are parallel out to 5.80 Å, and opposed in all of the Gd–Gd pairs at 5.82 Å and in 4/5 at 8.21 Å. The spins form alternating (001) layers, 5.0 Å apart. The moments within atomic spheres, whose radii are about 0.4 of each atom's shortest bond and so grow with it, are Gd ±7.01 μB.", "This is the lowest state found from four collinear starts. On the structure relaxed from parallel spins, rougher runs with fewer k-points give the states these energies in meV per Gd, by the share of Gd–Gd pairs that are opposed: this order (none at 4.11 Å and 2/3 at 5.81 Å), −22; all at 4.11 Å and 1/3 at 5.81 Å, −13.8; parallel, 0; half at 4.11 Å and 2/3 at 5.81 Å, +0.2. With each relaxed and with the full k-points, this state lies 22 meV per Gd below parallel spins.", "Band gap (rVV10): none, so it is a metal. The density of states at the Fermi level, averaged over about 0.1 eV, is 0.35 per eV per atom."]}, "run_times": {"this_calculation": ["VASP, rVV10 single point, 8 runs (spin-polarised): from 36 s (5 atoms, 75 k-points, light settings) to 3.8 min (10 atoms, 256 k-points) on 16 vCPUs, summing to 14 min.", "The learned potential PET-OMat, finite-difference Hessian to precondition DFT's relaxation, 3 runs: from 9 s (5 atoms) to 11 s (10 atoms) on 4 vCPUs (AMD EPYC), summing to 30 s.", "VASP, rVV10 relaxation, 3 runs (spin-polarised): from 2.6 min (5 atoms, 200 k-points, 4 steps) to 8.6 min (10 atoms, 256 k-points, 4 steps) on 16 vCPUs (Intel Xeon), summing to 15 min.", "VASP, rVV10 single point with band energies (10 atoms, 256 k-points, bands at 91 k-points, spin-polarised): 4.5 min on 16 vCPUs (AMD EPYC).", "Together these used 9.1 vCPU-hours."]}}